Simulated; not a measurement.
{"material": "amorphous HfO₂", "defect": "interstitial Ca", "method": "These results are calculated by density functional theory, in the hybrid HSE06 unless a key names another functional. The film is modelled by 6 periodic cells, with no surface, which were chosen from 12 for a low energy and a wide gap. First the learned potential PET-MAD-S 1.6 quenched them from the melt at about 70 K/ps, with springs to keep hot anions from pairing. r²SCAN then aged each by keeping whichever of over 100 local disturbances lowered it, and r²SCAN+rVV10 relaxed it to zero stress. Plain r²SCAN then relaxed its atoms once more. Each site is a random hollow of a cell. The film only relaxes about the defect, and isn't melted or annealed with it, so an impurity that was there during growth may be bonded otherwise. The search can move the defect by a bond or more, and to another place at each charge. Our plane-wave PAW DFT code relaxed each charge at fixed volume and spin, first in r²SCAN (500 eV) from distorted starts and from the neighbouring charges' structures, and then in HSE06 (450 eV) from the best of those, at Γ. Spin–orbit coupling and zero-point motion are left out. Charged cells have Kumagai and Oba's correction, and vertical levels that of Gake et al., both in our own code, with the film's dielectric constants from perturbation theory in r²SCAN, at Γ in one to three of its cells. A carrier that is trapped away from the defect gets a point charge of its own, even in a neutral cell. Where such a neutral has one pair and no spin, the defect's point charge is shifted by the dipole of the ions' moves. With a distant carrier the correction is rough, and can be off by more than the error stated below.", "known_error": "In our tests, mostly on vacancies, H and main-group guests in oxides and nitrides, a site's thermodynamic level in HSE06 moved by 0.05 eV in VASP at the same structures (root mean square), by 0.2 in a cell four times as large, and by 0.2 with 60% more starts, which moved a mean of six sites by 0.1. Most hardly moved, and a few by 1 eV or more. Those starts moved HSE06's vertical levels by 0.4 eV, and formation energies in both HSE06 and r²SCAN by 0.2, apart from two sites in Si₃N₄. Where we compared them, HSE06's gaps of such cells lay from about 1.5 eV under measured ones (SiO₂ and AlN) to about 1 over (Nb₂O₅), so whether a level near an edge is in a real film's gap isn't settled.", "check_against_measurements": "In HSE06, eleven vertical levels in amorphous oxides were 0.9 eV from measured absorption, photoemission and detrapping energies (root mean square), which misses our bar of 0.6, though an absorption also has the attraction that these leave out. The error in a change was 1.2 eV, against 2.1 for predicting none. HSE06's thermodynamic levels in two silicate glasses failed against redox potentials in melts: under 80% of pairs were in order, and changes were worse than predicting none. A melt compensates each charge and these cells don't, and the errors follow the defect's charge, by about 1 eV for each unit.", "definitions": "A level is the Fermi level at which two relaxed charges are equal in energy, whatever barrier lies between them. A vertical level keeps the atoms of its first charge, and has no attraction between electron and hole. Each method's edges are its own highest filled and lowest empty levels of the same cell with nothing added. They can be tail states, and they and the film's own traps can lie on the miscoordinated atoms that a fast quench leaves. U is the level at which a charge gains an electron less that at which it loses one. It is given only at sites where every carrier is on or beside the defect, and the spin on the Ca changes in both steps with no bond between anions made or broken, so its mean needn't be the difference of the mean levels. A carrier counts as spread if under about half of it lies in a sphere of 15 atoms' volume. So small a cell can't hold a shallow, hydrogen-like state. A state with no unpaired electron is spin-restricted. Each method has its own state of each charge, which is the lowest that it found before any correction, except that one with a spread carrier has to be 0.7 eV lower to count, and one with a carrier trapped elsewhere 0.5 eV. Charges that weren't tried can be lower, as the film itself can trap further carriers. A bond is any contact within 0.45 Å of the covalent radii's sum that no third atom bridges at over 80°. But two cations, or two anions, that have two N or O neighbours in common count as bonded only if they share a filled orbital near the gap. Formation energies have the Fermi level at the method's own valence edge, and exchange atoms with fcc Ca. They leave out what the glass itself gained, where undoing the defect shows a gain. If the Ca held all the change, its formal valence would be the charge.", "charges_tried": ["+2", "+1", "0"], "sites": 6, "levels": [{"charges": "+2/+1", "above_valence_edge_in_hse06_ev": {"mean": 4.48, "standard_deviation": 0.25, "sites": 6}, "below_conduction_edge_in_hse06_ev": {"mean": 1.13, "standard_deviation": 0.29, "sites": 6}, "above_valence_edge_by_site_in_hse06_ev": [4.5, 4.4, 4.05, 4.5, 4.79, 4.66], "above_valence_edge_where_all_carriers_are_on_or_beside_the_defect_in_hse06_ev": {"mean": 4.5, "sites": 1}, "above_valence_edge_in_r2scan_ev": {"mean": 3.63, "standard_deviation": 0.23, "sites": 6}, "notes_on_hse06": ["At 5 of the 6 sites a carrier lies mainly on the film's atoms beyond the defect's first neighbours at charge +1, in a trap that the film has anyway or that the defect made."]}, {"charges": "+1/0", "above_valence_edge_in_hse06_ev": {"mean": 4.57, "standard_deviation": 0.24, "sites": 6}, "below_conduction_edge_in_hse06_ev": {"mean": 1.05, "standard_deviation": 0.26, "sites": 6}, "above_valence_edge_by_site_in_hse06_ev": [4.22, 4.56, 4.82, 4.66, 4.37, 4.79], "above_valence_edge_in_r2scan_ev": {"mean": 3.79, "standard_deviation": 0.23, "sites": 6}, "notes_on_hse06": ["At 5 of the 6 sites a carrier lies mainly on the film's atoms beyond the defect's first neighbours at charge +1 and 0, in a trap that the film has anyway or that the defect made.", "At 1 of the 6 sites a carrier lies mainly on the film's atoms beyond the defect's first neighbours at charge 0, in a trap that the film has anyway or that the defect made."]}, {"charges": "+2/0", "above_valence_edge_in_hse06_ev": {"mean": 4.53, "standard_deviation": 0.13, "sites": 6}, "below_conduction_edge_in_hse06_ev": {"mean": 1.09, "standard_deviation": 0.18, "sites": 6}, "above_valence_edge_by_site_in_hse06_ev": [4.36, 4.48, 4.44, 4.58, 4.58, 4.72], "above_valence_edge_in_r2scan_ev": {"mean": 3.71, "standard_deviation": 0.13, "sites": 6}, "notes_on_hse06": ["At all 6 sites a carrier lies mainly on the film's atoms beyond the defect's first neighbours at charge 0, in a trap that the film has anyway or that the defect made."]}], "states_in_hse06": [{"charge": "+2", "sites_where_it_is_the_lowest_of_the_charges_tried_somewhere_in_the_gap": 6, "sites_by_unpaired_electrons": {"0": 6}, "bonds_of_the_added_Ca": {"O": {"mean_number": 6.5, "mean_length_angstrom": 2.37}}, "formation_energy_in_r2scan_ev": null}, {"charge": "+1", "sites_by_where_its_carriers_lie": {"some trapped elsewhere in the film": 5, "on or beside the defect": 1}, "sites_where_it_is_the_lowest_of_the_charges_tried_somewhere_in_the_gap": 4, "sites_by_unpaired_electrons": {"1": 6}, "sites_by_element_with_most_spin": {"Hf": 6}, "the_guests_spin_and_bonds_are_of": "the 1 of these sites with no carrier elsewhere", "spin_on_the_added_Ca_where_the_state_has_unpaired_electrons": {"mean": 0.23, "sites": 1}, "bonds_of_the_added_Ca": {"O": {"mean_number": 7.0, "mean_length_angstrom": 2.45}}, "formation_energy_in_r2scan_ev": null}, {"charge": "0", "sites_by_where_its_carriers_lie": {"some trapped elsewhere in the film": 6}, "sites_where_it_is_the_lowest_of_the_charges_tried_somewhere_in_the_gap": 6, "sites_by_unpaired_electrons": {"0": 6}, "bonds_of_the_added_Ca": {"O": {"mean_number": 6.8, "mean_length_angstrom": 2.39}}, "formation_energy_in_r2scan_ev": null}], "film": {"cells": 6, "atoms_in_a_cell": {"Hf": 36, "O": 72}, "atoms_of_all_its_cells_by_number_of_bonds_in_r2scan": {"Hf": {"5": 4, "6": 77, "7": 113, "8": 20, "9": 2}, "O": {"2": 9, "3": 265, "4": 152, "5": 6}}, "density_in_r2scan_rvv10_g_per_cm3": 9.64, "static_dielectric_constant_in_r2scan": 19.14, "electronic_dielectric_constant_in_r2scan": 4.52, "gap_in_hse06_ev": 5.62, "gap_in_r2scan_ev": 4.49, "cells_found_to_trap_one_hole_stably_with_nothing_added_in_hse06": "6 of 6", "level_of_that_hole_above_valence_edge_in_hse06_ev": {"mean": 1.0, "standard_deviation": 0.14, "sites": 6}, "cells_found_to_trap_one_electron_stably_with_nothing_added_in_hse06": "5 of 5", "level_of_that_electron_above_valence_edge_in_hse06_ev": {"mean": 5.04, "standard_deviation": 0.13, "sites": 5}}, "run_times": ["a batch of r²SCAN relaxations in our DFT code, 96 runs (108 to 109 atoms): 16 to 1,131 s each on 16 vCPUs (AMD EPYC, Intel Xeon).", "a batch of HSE06 relaxations in our DFT code, 31 runs (108 to 109 atoms): 54 to 762 s each on 16 vCPUs (AMD EPYC)."]}